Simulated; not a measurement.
{"formula": "Ca5Ge3O", "space_group": "I4/mcm", "property": "relaxed structure and formation energy", "method": {"name": "r²SCAN", "program": "dft", "known_error": "On alloys and other crystals with few anions or none in our tests, it missed measured formation enthalpies by 0.05 eV per atom and volumes by 1.5% on average. Its competing phases and elements may have used any of our builds. Put on one zero, their energies agreed within 0.13 meV per atom in nine of ten, but about one magnetic run in fifty ended in another state."}, "notes": ["A learned potential took the relaxation's first steps, and DFT finished it. No distortion of lower symmetry was looked for, except any that an order of spins or orbitals brings, so the crystal may be unstable against one.", "The hull is built from a list of measured and predicted phases of these elements, in the same method. Most of those were relaxed by a learned potential and then loosely by DFT, which in a few left the potential's cell as it was.", "A label such as Ca1 counts that element's sites, in the structure's order.", "The formation energy is relative to fcc Ca, diamond Ge and O₂ molecules.", "Our list of phases has no other structure of this formula, so none was compared."], "caution": "Some of these results are doubtful; see the notes after them.", "structure": {"cell": {"a": 7.753, "c": 14.647}, "sites": [["Ca", "4c", 0, 0, 0], ["Ca", "16l", 0.1572, 0.6572, 0.1579], ["Ge", "4a", 0, 0, 0.25], ["Ge", "8h", 0.387, 0.887, 0], ["O", "4b", 0, 0.5, 0.25]], "relaxed_in": "r²SCAN", "before_relaxation": {"source": "a calculated one from the Alexandria database", "space_group": "I4/mcm", "cell": {"a": 7.787, "c": 14.813}, "sites": [["Ca", "4c", 0, 0, 0], ["Ca", "16l", 0.1573, 0.6573, 0.158], ["Ge", "4a", 0, 0, 0.25], ["Ge", "8h", 0.3858, 0.8858, 0], ["O", "4b", 0, 0.5, 0.25]]}}, "values": {"formation_energy_eV_per_atom": -1.205, "energy_above_hull_meV_per_atom": 99, "cohesive_energy_eV_per_atom": 3.97, "band_gap_eV": 0.0, "states_at_fermi_level_per_eV_per_atom": 0.1, "unenhanced_sommerfeld_coefficient_mJ_per_K2_per_mol_of_atoms": 0.24, "density_g_per_cm3": 3.28, "volume_Å3_per_atom": 24.46, "magnetic_order": "antiferromagnetic", "kind_of_order_is_decided_in_this_method": true, "net_moment_μB_per_formula_unit": 0.0, "dimensions_of_bonding": 3, "is_polar": false, "nearest_neighbours_Å": {"Ca–O": 2.19, "Ge–Ge": 2.48, "Ca–Ge": 3.13}, "neighbours": {"Ca1": "6 Ge (4 at 3.13 and 2 at 3.66 Å) and 8 Ca at 3.73 Å", "Ca2": "1 O at 2.19 Å, 5 Ge (2 at 3.14, 2 at 3.22 and 1 at 3.42 Å) and 6 Ca at 3.38 to 3.73 Å", "Ge1": "10 Ca (8 at 3.22 and 2 at 3.66 Å)", "Ge2": "1 Ge at 2.48 Å and 6 Ca (2 at 3.13 and 4 at 3.14 Å) [2 more Ca at 3.42 Å]", "O": "4 Ca at 2.19 Å [OCa₄ tetrahedron, angles 104 to 112°]"}, "lowest_mixture_of_other_formulas": [{"formula": "Ca3GeO", "space_group": "Imma", "share_of_atoms": 0.556, "formation_energy_eV_per_atom": -1.743, "structure_is_from": "the Materials Project"}, {"formula": "CaGe", "space_group": "Cmcm", "share_of_atoms": 0.444, "formation_energy_eV_per_atom": -0.757, "structure_is_from": "the Materials Project"}], "energy_above_that_mixture_meV_per_atom": 99}, "notes_on_the_results": {"notes": ["The states at the Fermi level are averaged over about 0.1 eV. Its bands overlap so little that this average may be what gives it most of them, so they and the Sommerfeld coefficient are only rough.", "Only some starts reach its moments, and DFT often gives such a metal moments that the real one lacks, so this one's may not be real.", "Any gap is under 0.05 eV, as the valence and conduction bands touch or nearly do. They are at most 0.02 eV apart."]}, "run_times": {"relaxation_and_ground_state": ["The learned potential PET-MAD, first guess at the structure, which DFT may not use (18 atoms): 21 s on 4 vCPUs (AMD EPYC).", "r²SCAN single point, 11 runs: from 15 s to 2.6 min (both of those: 18 atoms, 75 k-points, spin-polarised, light settings) on 4 vCPUs, summing to 11 min.", "r²SCAN single point, 2 runs (18 atoms, spin-polarised): 16 s (128 k-points, light settings) and 63 s (200 k-points) on 16 vCPUs (AMD EPYC).", "r²SCAN relaxation, 2 runs (18 atoms, 5×5×5 k-mesh, 5 steps): 20 s (spin-polarised) and 20 s on 16 vCPUs.", "r²SCAN single point with band energies (36 atoms, 100 k-points, bands at 59 k-points, spin-polarised): 1.8 min on 16 vCPUs (AMD EPYC).", "r²SCAN single point with band energies, 2 runs (36 atoms, 100 k-points, spin-polarised): 4 s (bands at 20 k-points) and 5 s (bands at 30 k-points) on one H100 GPU.", "Together these used 1.8 vCPU-hours and 9 s of an H100."]}}